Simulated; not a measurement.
{"fragment": "O", "formula": "O", "face": "Co(0001)", "about": "Part of a network of reactions for the thermal atomic layer deposition of Co on itself. The slab was cut from the crystal at rev-vdW-DF2's lattice (a = 2.478, c = 4.003 Å), and is 6.0 Å thick, with its lowest 50% of atoms held. It's a magnet in rev-vdW-DF2, with up to 1.7 μB on an atom, and the learned potentials that proposed its structures take no spin. In rev-vdW-DF2's tests of this slab with Cl, CO and an adatom, a finer k-mesh than the energies' moved an energy of adsorption by up to 0.02 eV (1.2%), a wider cell (where the site was the same) by 0.01 eV (0.7%), and more held layers by 0.02 eV (0.9%), where the percentages are of those energies' mean size. r²SCAN+rVV10 makes the clean slab a stronger magnet than rev-vdW-DF2 does (1.80 μB an atom against 1.67), and can stand apart on it: counted from CH₄ and H₂, it puts a C atom 0.67 eV higher, against at most 0.13 on the pure metals without spin.", "method": "Plane-wave PAW DFT. rev-vdW-DF2 made the structures and vibrations, from starts that learned potentials proposed, and r²SCAN+rVV10, optB88-vdW and RPBE are single points on those structures. optB88-vdW is close kin to rev-vdW-DF2, so their agreement shows little, and RPBE has no dispersion, so it binds large fragments too weakly. A star marks what is adsorbed. Each fragment is alone in its cell on a clean face, where a film that grows is crowded and rough. Energies are electronic, with no zero-point energy unless they say so. The slab is Co64, with its lowest 32 atoms held, in a cell of 0.85 nm² by 20 Å, with a dipole correction. Its k-mesh is 2×2 shifted for structures and 3×3 shifted for energies, which are extrapolated from a Gaussian smearing of 0.2 eV. Each energy had a search for lower electronic states. rev-vdW-DF2's also tested for a magnet, and the other methods have spin only where it found one. Free molecules and solids were relaxed in rev-vdW-DF2 too, in cells and meshes of their own, and each method has one cutoff for them and the slab. Atoms count as bonded within 1.22 times the sum of their covalent radii plus 0.1 Å, and hollows of different stacking aren't told apart. Wavenumbers are with the slab held still, so by the reduced mass the stretch of a bond to one of its atoms is too low, by up to about half where that atom is much the lighter.", "search": "The learned potential PET-MAD relaxed 32 starts, which were made by docking it at random sites. Another learned potential relaxed 48 more starts. DFT relaxed 2 of the proposed structures.", "known_errors": ["Against 9 binding energies of H, O and small molecules on Ru, Rh and Ir, derived from measurements, the mean absolute error was 0.33 eV (29% of the mean size) in rev-vdW-DF2, 0.49 (43%) in r²SCAN+rVV10, 0.33 (29%) in optB88-vdW and 0.29 (25%) in RPBE. In rev-vdW-DF2, all of them were too strong. RPBE's error is mostly that of NH₃ and two alkanes, which it binds too weakly or not at all. In rev-vdW-DF2, 7 differences between them of over 0.2 eV (0.61 on average) were 25% off, and 100% had the right sign. So rev-vdW-DF2 missed our pass mark (0.2 eV and 25%, with differences under 50% off and 85% right in sign). Trends between faces are barely tested. No measured case had a halogen, a precursor or a large ligand, or was on Mo or a compound.", "A random 75 early fragments were searched again, about three times as hard and from another seed. In rev-vdW-DF2 that found a state over 0.1 eV lower (3% of a mean formation energy) in 6 of them, by at most 0.8 eV. The larger ones among them had had about 50 to 65 starts on PET-MAD, where later ones have 112."], "formation_energy_eV": {"reaction": "H2O(g) → O* + H2(g)", "rev-vdW-DF2": -0.33, "r²SCAN+rVV10": -0.35, "optB88-vdW": -0.41, "RPBE": 0.11, "range": "0.52 eV, 173% of their mean size (0.08 eV without RPBE)", "signs": "differ, but only by RPBE's"}, "in_rev-vdW-DF2": {"bonded": "O to 3 Co", "bonds_to_the_slab_Å": {"O1–Co(s)": [1.85, 1.85, 1.85]}, "bader_charge_e": -0.93, "work_function_eV": {"clean": 5.21, "with_it": 5.33}, "d_band_centre_of_the_bonded_atoms_when_clean_eV": -1.39, "moment_of_the_cell_μB": {"clean": 106.89, "with_it": 106.61}, "largest_move_of_a_slab_atom_Å": 0.11, "wavenumbers_cm-1": "371 373 482", "poses_and_their_eV_above_it_on_the_structures_mesh": [["O to 3 Co", 0.0], ["O to 3 Co", 0.1]], "structure_Å": "O1 0.00 0.00 1.17; Co(s) -1.29 -0.74 0.08; Co(s) 0.00 1.49 0.08; Co(s) 1.29 -0.75 0.08"}, "run_times": ["a search for a fragment's poses with the learned potential PET-MAD (65 atoms): 50 s on 16 vCPUs (AMD EPYC).", "relaxations with a learned potential, and not DFT (65 atoms): 5 s on one shared H100.", "rev-vdW-DF2 relaxation of a slab, 3 runs (64 to 65 atoms): 82 to 416 s each on 16 vCPUs (AMD EPYC, Intel Xeon).", "rev-vdW-DF2 single point on a slab, with a search for lower electronic states, 3 runs (64 to 65 atoms): 114 to 186 s each on 16 vCPUs (AMD EPYC, Intel Xeon).", "r²SCAN+rVV10 single point on a slab, with a search for lower electronic states, 2 runs (64 to 65 atoms): 256 to 273 s each on 16 vCPUs (AMD EPYC).", "optB88-vdW single point on a slab, with a search for lower electronic states, 2 runs (64 to 65 atoms): 120 to 136 s each on 16 vCPUs (AMD EPYC).", "RPBE single point on a slab, with a search for lower electronic states, 2 runs (64 to 65 atoms): 195 to 286 s each on 16 vCPUs (AMD EPYC, Intel Xeon).", "rev-vdW-DF2 force constants of an adsorbate by finite differences in the DFT code (65 atoms): 105 s on 16 vCPUs (AMD EPYC)."]}